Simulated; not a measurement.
{"formula": "Ra3Pb(SO4)4", "space_group": "Pm", "property": "electric field gradients and quadrupole couplings", "method": {"name": "r²SCAN", "program": "dft", "known_error": "In our tests on 74 crystals, 83 quadrupole couplings of various elements lay typically 10% from the measured ones, and within 25% four times in five, though small ones can be far off."}, "notes": ["The gradients are for atoms at rest. Vzz is the tensor's principal value of largest size. A coupling is the size of eQVzz/h, for the isotope's tabulated quadrupole moment Q (Stone, IAEA, INDC(NDS)-0833, 2021). A site's number counts its element's sites in the structure's order.", "Spin–orbit coupling is left out, which can move the gradients at and beside Pb. In our tests it moved some heavy elements' by next to nothing, and Bi's in Bi₂Se₃ by over half.", "The remaining notes are on the crystal's structure and ground state.", "Nearly all the compounds of Ra from which the hull is built are copies of like elements' compounds, so a missing competing phase is likelier than usual.", "The gap in r²SCAN is typically 20 to 30% too narrow, by our tests.", "With spin–orbit coupling a gap in r²SCAN is usually too narrow, so it needn't be nearer the real one than the gap without."], "caution": "Some of these results are doubtful; see the notes after them.", "structure": {"cell": {"a": 7.233, "b": 5.52, "c": 8.965, "beta": 90.36}, "sites": [["Ra", "1a", 0, 0, 0], ["Ra", "1a", 0.1749, 0, 0.4965], ["Ra", "1b", 0.4996, 0.5, 0.8615], ["Pb", "1b", 0.6806, 0.5, 0.3634], ["S", "1a", 0.5234, 0, 0.1205], ["S", "1a", 0.6531, 0, 0.5973], ["S", "1b", 0.028, 0.5, 0.742], ["S", "1b", 0.144, 0.5, 0.2431], ["O", "1a", 0.4096, 0, 0.2539], ["O", "1a", 0.4088, 0, 0.9823], ["O", "1a", 0.7471, 0, 0.7431], ["O", "1a", 0.7828, 0, 0.4706], ["O", "1b", 0.2188, 0.5, 0.0907], ["O", "1b", 0.292, 0.5, 0.3579], ["O", "1b", 0.8883, 0.5, 0.8619], ["O", "1b", 0.9443, 0.5, 0.5922], ["O", "2c", 0.023, 0.2839, 0.2639], ["O", "2c", 0.1484, 0.2827, 0.7607], ["O", "2c", 0.5332, 0.2202, 0.5843], ["O", "2c", 0.6448, 0.2197, 0.1177]], "relaxed_in": "r²SCAN", "starting_structure": "a guess, made by putting other elements into another crystal's structure, with its cell estimated from like compounds, by learned potentials and a fit to DFT's volumes"}, "values": {"sites": {"Ra1": {"Vzz_1e21_V_per_m2": -20.7, "asymmetry": 0.25}, "Ra2": {"Vzz_1e21_V_per_m2": -16.2, "asymmetry": 0.96}, "Ra3": {"Vzz_1e21_V_per_m2": 12.2, "asymmetry": 0.5}, "Pb": {"Vzz_1e21_V_per_m2": -7.91, "asymmetry": 0.46}, "S1": {"Vzz_1e21_V_per_m2": -1.37, "asymmetry": 0.36, "isotope": "33S", "quadrupole_coupling_size_MHz": 2.31, "highest_NQR_line_MHz": 1.18}, "S2": {"Vzz_1e21_V_per_m2": -1.13, "asymmetry": 0.59, "isotope": "33S", "quadrupole_coupling_size_MHz": 1.9, "highest_NQR_line_MHz": 1.01}, "S3": {"Vzz_1e21_V_per_m2": -0.83, "asymmetry": 0.84, "isotope": "33S", "quadrupole_coupling_size_MHz": 1.39, "highest_NQR_line_MHz": 0.772}, "S4": {"Vzz_1e21_V_per_m2": 0.71, "asymmetry": 0.74, "isotope": "33S", "quadrupole_coupling_size_MHz": 1.19, "highest_NQR_line_MHz": 0.648}, "O1": {"Vzz_1e21_V_per_m2": 12.9, "asymmetry": 0.06, "Vzz_axis": "towards a neighbouring S", "isotope": "17O", "quadrupole_coupling_size_MHz": 7.99, "highest_NQR_line_MHz": 2.4}, "O2": {"Vzz_1e21_V_per_m2": 13.2, "asymmetry": 0.04, "Vzz_axis": "towards a neighbouring S", "isotope": "17O", "quadrupole_coupling_size_MHz": 8.18, "highest_NQR_line_MHz": 2.45}, "O3": {"Vzz_1e21_V_per_m2": 13.2, "asymmetry": 0.06, "Vzz_axis": "towards a neighbouring S", "isotope": "17O", "quadrupole_coupling_size_MHz": 8.19, "highest_NQR_line_MHz": 2.45}, "O4": {"Vzz_1e21_V_per_m2": 12.8, "asymmetry": 0.08, "Vzz_axis": "towards a neighbouring S", "isotope": "17O", "quadrupole_coupling_size_MHz": 7.95, "highest_NQR_line_MHz": 2.38}, "O5": {"Vzz_1e21_V_per_m2": 13.1, "asymmetry": 0.07, "Vzz_axis": "towards a neighbouring S", "isotope": "17O", "quadrupole_coupling_size_MHz": 8.13, "highest_NQR_line_MHz": 2.44}, "O6": {"Vzz_1e21_V_per_m2": 13.4, "asymmetry": 0.05, "Vzz_axis": "towards a neighbouring S", "isotope": "17O", "quadrupole_coupling_size_MHz": 8.28, "highest_NQR_line_MHz": 2.48}, "O7": {"Vzz_1e21_V_per_m2": 13.2, "asymmetry": 0.06, "Vzz_axis": "towards a neighbouring S", "isotope": "17O", "quadrupole_coupling_size_MHz": 8.18, "highest_NQR_line_MHz": 2.45}, "O8": {"Vzz_1e21_V_per_m2": 13.4, "asymmetry": 0.01, "Vzz_axis": "towards a neighbouring S", "isotope": "17O", "quadrupole_coupling_size_MHz": 8.32, "highest_NQR_line_MHz": 2.5}, "O9": {"Vzz_1e21_V_per_m2": 12.9, "asymmetry": 0.07, "Vzz_axis": "towards a neighbouring S", "isotope": "17O", "quadrupole_coupling_size_MHz": 8.01, "highest_NQR_line_MHz": 2.4}, "O10": {"Vzz_1e21_V_per_m2": 13.1, "asymmetry": 0.03, "Vzz_axis": "towards a neighbouring S", "isotope": "17O", "quadrupole_coupling_size_MHz": 8.09, "highest_NQR_line_MHz": 2.43}, "O11": {"Vzz_1e21_V_per_m2": 13.0, "asymmetry": 0.13, "Vzz_axis": "towards a neighbouring S", "isotope": "17O", "quadrupole_coupling_size_MHz": 8.08, "highest_NQR_line_MHz": 2.41}, "O12": {"Vzz_1e21_V_per_m2": 13.1, "asymmetry": 0.13, "Vzz_axis": "towards a neighbouring S", "isotope": "17O", "quadrupole_coupling_size_MHz": 8.11, "highest_NQR_line_MHz": 2.43}}}, "ground_state": {"method": "r²SCAN", "program": "dft", "energy_above_hull_meV_per_atom": 7, "magnetic_order": "none"}, "notes_on_the_results": {"notes": ["By Löwdin's projections, O3's p orbital along the axis of Vzz holds 1.44 electrons, and the two across it 1.78 each on average; O6's p orbital along the axis of Vzz holds 1.44 electrons, and the two across it 1.77 each on average; O8's p orbital along the axis of Vzz holds 1.44 electrons, and the two across it 1.78 each on average. These counts move charge from anions to cations, so they compare only between sites with like neighbours, and to about 0.03 electron. In our tests such counts followed large changes of a gradient, but not always those of about 10%.", "We haven't compared a gradient at Ra1, Ra2, Ra3 and Pb with measurement, so the known error doesn't cover it.", "Where the asymmetry is near 1, Vzz's sign and axis say little."]}, "run_times": {"this_property": ["r²SCAN single point with electric field gradients (24 atoms, 120 k-points): 59 s on 16 vCPUs (Intel Xeon).", "r²SCAN single point (24 atoms, 120 k-points): 48 s on 16 vCPUs (Intel Xeon).", "Together these used 29 vCPU-minutes."]}}